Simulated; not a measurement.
{"property": "hyperfine couplings of a paramagnetic defect, as ESR and ENDOR would see them", "host": "wurtzite GaN", "formula": "GaN", "defect": "Ca on a site of Ga next to Fe on a site of Ga", "symbol": "Ca_Ga–Fe_Ga", "charge": 0, "spin_S": "2", "method": "Every coupling is calculated by DFT, and not measured, in the plane-wave PAW program VASP 6.6.1 (a patched build), with the tensors as in Szász, Hornos, Marsman and Gali (Phys. Rev. B 88, 075202). Each is under its method's name: the screened hybrid HSE06; DD-PBE0, an unscreened hybrid with a share of 1/ε∞ = 0.184 of exact exchange (with ε∞ from r²SCAN in our DFT code); the meta-GGA r²SCAN; or the GGA PBEsol. With less exact exchange a trapped carrier tends to spread further. The cell has 156 sites, on r²SCAN's lattice from our DFT code, with the Γ point alone, a cutoff of 405 eV and the PAW files Ca_sv_GW, Fe_pv, Ga_d_GW and N. The starting structure and the spin came from an earlier search over sites, shapes and spins, in r²SCAN and HSE06 in our DFT code. HSE06 relaxed it at that spin, aiming at forces under 0.05 eV/Å. Each method was then made self-consistent at that one structure and spin, from HSE06's orbitals. To show the one k-point's error, which is probably smaller in the hybrids, PBEsol was also run on a 2×2×2 Monkhorst–Pack mesh. The contact term includes VASP's perturbative term for the core's polarisation at Fe and N, which VASP finds with a GGA's potential in every method. It leaves out the frozen core's polarisation at Ca and Ga. No zero-field splitting is given, since this method can't give one for spins on heavier atoms or on separate anions. The calculation is scalar-relativistic, with no spin–orbit coupling, and so has no g shift and no orbital term. It has no vibrations either. Nuclear spins, moments and abundances are from EasySpin's table, after Stone (IAEA INDC(NDS)-0658 and 0650).", "lab_check": "For transition-metal guests' own nuclei, the method missed its check against 28 measured couplings: HSE06's median error in a coupling's size was 39%, with 8 within 30%. DD-PBE0's was 39%, r²SCAN's 51% and PBEsol's 48%. Even the 16 d³ and d⁵ ions of V to Fe, which have little orbital moment, were all too small in size in HSE06, by 30 to 57%. The 5 d⁷ and d⁸ ions of Co, Ni and Cu, whose orbital term is left out, were all too large, by 15 to 216%. For nuclei other than transition-metal guests' own, the method passed its check against 73 measured couplings of 45 centres: HSE06's median error in a coupling's size was 7%, with 65 within 30%. DD-PBE0's was 7%, r²SCAN's 10% and PBEsol's 19%. HSE06's median error in 16 measured quadrupole couplings' sizes was 8%, and 58 of 71 centres had the point group of their source's model. Signs weren't checked, and many of the measured values were read from abstracts or from others' tables. Another 8 measured centres have no finished calculation.", "known_error": "In tests in HSE06 on a few centres, the largest coupling of the atom with the most spin changed by up to 7% in a cell twice as large (5 centres, in SiC, AlN, Si₃N₄ and HfO₂), by up to 3% with a higher cutoff and finer grids (9 centres), and by under 1% when relaxed further (10). In the first two of those tests, weaker couplings changed by up to 11% and 6%. All of those were at the Γ point. For five more centres in smaller cells of InGaZnO₄, In₂O₃ and ZnO, three of them at a mean-value point, the higher cutoff and finer grids changed none by over 4%. In narrower gaps the spin reaches further, and the errors are larger: for Se⁺ in Si, in PBEsol, 512 sites on a mesh changed the nearest Si's coupling by about 20%, and a weaker one by over a factor of two. Each PAW file was tested on a few small radicals or free ions, against all-electron X2C in PySCF in the same functional, with the coupling's operator by our own code. Each isotope below has VASP's error in a for the worst test with s-like spin, and for the worst with pure p or d spin, whose a comes from polarisation alone, where there was such a test. Those errors are percentages of the all-electron HSE06 value, and a positive one lies on the side away from zero. With p or d spin, much of r²SCAN's and PBEsol's difference from HSE06 in a is this error in the core's treatment, so b and the atoms' spins compare the functionals more fairly. The field gradients weren't tested in that way. Quadrupole couplings of B, Zn, Ga, Ge and In may be somewhat off. Searching 61 defects again, with three times the random moves, found a lower state at 7 of their 183 stable charges (4%).", "definitions": "Couplings are for H = S·A·I, with the state's whole spin S, and include the sign of the isotope's magnetic moment. The isotropic part a is the contact term. The axial part b is half of the dipolar principal value of largest size, so an axial tensor has a + 2b along its axis and a − b across it. At g = 2, 28.0 MHz splits a line by 1 mT. Vzz is the electric field gradient's principal value of largest size, and η is |Vxx − Vyy|/|Vzz|. In the methods other than HSE06, b and Vzz are from the principal values whose axes lie nearest to HSE06's. An atom's spin is the net spin, in electrons, of all the space that is nearer to it than to any other atom, so a vacancy's is shared among its neighbours. The parts by angular momentum are those within its PAW sphere, which misses much of a diffuse orbital and can take in some of a neighbour's. Places are in Å from the defect's middle. They and the axes are in the Cartesian frame of the primitive cell below. A small v is a vacancy.", "notes": ["Another state, with S = 3, was relaxed too, and in HSE06 lies 0.28 eV above this one.", "Spin lies in the d shell of Fe. Except in high-spin d⁵ and octahedral d³, the missing orbital term can change its couplings by up to a factor of three, or even their sign."], "structure_in_HSE06": {"in_words": "One Fe lies on a 4-fold site of Ga, with 4 N at 1.82 to 1.95 Å. One Ca lies on a 4-fold site of Ga, with 4 N at 2.21 to 2.28 Å. Those two atoms are 3.15 Å apart.", "atoms_as_element_x_y_z_spin": ["Fe -0.79 -0.45 -1.28 3.69", "Ca 0.79 0.45 1.28 -0.01", "N -1.07 -0.61 0.51 -0.12", "N -2.35 0.51 -1.86 0.09", "N -0.73 -2.28 -1.86 0.09", "N 0.83 0.48 -1.83 0.13", "N 2.65 -0.55 0.64 -0.01", "N 0.85 2.57 0.64 -0.01", "N 0.84 0.49 3.52 0.00"]}, "spin_on_all_atoms_by_element": {"HSE06": {"Ca": -0.01, "Fe": 3.69, "Ga": 0.12, "N": 0.19}, "DD-PBE0": {"Ca": 0.0, "Fe": 3.53, "Ga": 0.13, "N": 0.34}, "r²SCAN": {"Ca": 0.0, "Fe": 3.4, "Ga": 0.14, "N": 0.46}, "PBEsol": {"Ca": 0.01, "Fe": 3.11, "Ga": 0.17, "N": 0.71}, "PBEsol on the mesh": {"Ca": 0.01, "Fe": 3.11, "Ga": 0.17, "N": 0.71}}, "isotopes": {"⁵⁷Fe": {"I": "1/2", "γ/2π_MHz/T": 1.379, "natural_abundance_percent": 2.119, "tests_on_radicals": {"with pure d spin": {"all_electron_a_in_HSE06_MHz": -40.0, "VASP's_error_percent": {"HSE06": -3, "r²SCAN": 23, "PBEsol": 2}}}}, "⁴³Ca": {"I": "7/2", "γ/2π_MHz/T": -2.869, "Q_barn": -0.0408, "natural_abundance_percent": 0.135, "tests_on_radicals": {"with s-like spin": {"all_electron_a_in_HSE06_MHz": -299, "VASP's_error_percent": {"HSE06": 2, "r²SCAN": 3, "PBEsol": 3}}, "VASP's_error_in_b_in_HSE06_percent": -3}}, "⁶⁹Ga": {"I": "3/2", "γ/2π_MHz/T": 10.248, "Q_barn": 0.171, "natural_abundance_percent": 60.108, "tests_on_radicals": {"with s-like spin": {"all_electron_a_in_HSE06_MHz": 1783, "VASP's_error_percent": {"HSE06": -1, "r²SCAN": -3, "PBEsol": 0}}, "with pure p spin": {"all_electron_a_in_HSE06_MHz": -310, "VASP's_error_percent": {"HSE06": 22, "r²SCAN": 31, "PBEsol": 5}}, "VASP's_error_in_b_in_HSE06_percent": -2}}, "¹⁴N": {"I": "1", "γ/2π_MHz/T": 3.078, "Q_barn": 0.02044, "natural_abundance_percent": 99.632, "tests_on_radicals": {"with s-like spin": {"all_electron_a_in_HSE06_MHz": 127, "VASP's_error_percent": {"HSE06": 2, "r²SCAN": 13, "PBEsol": 5}}, "with pure p spin": {"all_electron_a_in_HSE06_MHz": 26.2, "VASP's_error_percent": {"HSE06": 6, "r²SCAN": 67, "PBEsol": 22}}, "VASP's_error_in_b_in_HSE06_percent": 3}}}, "about_the_shells": "No symmetry was imposed on the runs. The approximate point group has those of the crystal's operations that keep the nearby atoms within 0.07 Å (0.2 Å in a flexible network, if its bonds match), and the main spins and their couplings within 15%, in HSE06 or on a mesh if one was run. Spins and tensors are averaged over it, since the supercell and its k-point often have less symmetry than the defect. Where they split like nuclei by more than that, the group found is too low. A shell is the nuclei of one element that lie about as far from the defect's middle and whose principal values match within about 5% of the largest, by symmetry or by chance. Its values are their mean, and its place, neighbours and axis are those of one of them. Only the defect's own atoms, those with the most spin and the most strongly coupled are given, and none that lies nearly as close to the defect's image in the next cell. The values are for one frozen structure, whose spin can be gathered on fewer atoms than ESR finds. A real centre that hops or tunnels between like distortions shows their average, and one on another of the host's sites may differ.", "approximate_point_group": "Cs", "shells": [{"nucleus": "⁵⁷Fe", "count": 1, "role": "the defect's own and the one with the most spin in HSE06", "place_Å": "-0.79 -0.45 -1.28", "neighbours": "4 N at 1.82 to 1.95 Å", "spin_on_each_atom": {"HSE06": 3.691, "DD-PBE0": 3.533, "r²SCAN": 3.405, "PBEsol": 3.112, "PBEsol on the mesh": 3.11}, "spin_in_its_sphere_in_HSE06": {"s": 0.019, "p": 0.077, "d": 3.517}, "isotropic_a_MHz": {"HSE06": -14.0, "DD-PBE0": -13.3, "r²SCAN": -9.88, "PBEsol": -10.8, "PBEsol on the mesh": -10.7}, "core's_part_of_a_in_HSE06_MHz": -30.2, "axial_b_MHz": {"HSE06": -1.48, "DD-PBE0": -1.65, "r²SCAN": -1.65, "PBEsol": -1.87, "PBEsol on the mesh": -1.91}, "principal_values_in_HSE06_MHz": [-16.9, -13.3, -11.6], "axis_of_b_in_HSE06": "-0.41 -0.24 0.88"}, {"nucleus": "⁴³Ca", "count": 1, "role": "the defect's own", "place_Å": "0.79 0.45 1.28", "from_the_nearest_atom_with_the_most_spin_Å": 3.15, "neighbours": "4 N at 2.21 to 2.28 Å", "spin_on_each_atom": {"HSE06": -0.005, "DD-PBE0": -0.002, "r²SCAN": 0.001, "PBEsol": 0.006, "PBEsol on the mesh": 0.006}, "spin_in_its_sphere_in_HSE06": {"s": 0.001, "p": -0.003, "d": -0.003}, "isotropic_a_MHz": {"HSE06": -0.21, "DD-PBE0": -0.47, "r²SCAN": -0.64, "PBEsol": -0.79, "PBEsol on the mesh": -0.85}, "axial_b_MHz": {"HSE06": 0.42, "DD-PBE0": 0.29, "r²SCAN": 0.22, "PBEsol": 0.14, "PBEsol on the mesh": 0.15}, "principal_values_in_HSE06_MHz": [-0.78, 0.64, -0.48], "axis_of_b_in_HSE06": "0.86 0.50 -0.11", "quadrupole_coupling_eQVzz/h_MHz": {"HSE06": -1.92, "DD-PBE0": -1.74, "r²SCAN": -1.54, "PBEsol": -1.55, "PBEsol on the mesh": -1.59}, "η_in_HSE06": 0.16}, {"nucleus": "⁶⁹Ga", "count": 2, "place_Å": "-0.80 -2.36 1.35", "from_the_nearest_atom_with_the_most_spin_Å": 3.25, "neighbours": "4 N at 1.92 to 1.96 Å", "spin_on_each_atom": {"HSE06": 0.017, "DD-PBE0": 0.018, "r²SCAN": 0.019, "PBEsol": 0.022, "PBEsol on the mesh": 0.022}, "spin_in_its_sphere_in_HSE06": {"s": 0.004, "p": 0.015, "d": 0.001}, "isotropic_a_MHz": {"HSE06": 17.7, "DD-PBE0": 16.0, "r²SCAN": 17.2, "PBEsol": 16.6, "PBEsol on the mesh": 17.1}, "axial_b_MHz": {"HSE06": 2.16, "DD-PBE0": 2.33, "r²SCAN": 2.51, "PBEsol": 2.87, "PBEsol on the mesh": 2.88}, "principal_values_in_HSE06_MHz": [22.0, 15.8, 15.3], "axis_of_b_in_HSE06": "-0.11 0.92 -0.37", "quadrupole_coupling_eQVzz/h_MHz": {"HSE06": 15.0, "DD-PBE0": 14.5, "r²SCAN": 13.3, "PBEsol": 13.6, "PBEsol on the mesh": 13.6}, "η_in_HSE06": 0.91}, {"nucleus": "⁶⁹Ga", "count": 2, "place_Å": "-2.33 2.36 -1.22", "from_the_nearest_atom_with_the_most_spin_Å": 3.21, "neighbours": "4 N at 1.94 to 1.96 Å", "spin_on_each_atom": {"HSE06": 0.012, "DD-PBE0": 0.013, "r²SCAN": 0.013, "PBEsol": 0.016, "PBEsol on the mesh": 0.016}, "spin_in_its_sphere_in_HSE06": {"s": 0.002, "p": 0.007, "d": 0.004}, "isotropic_a_MHz": {"HSE06": 9.89, "DD-PBE0": 10.3, "r²SCAN": 11.0, "PBEsol": 13.2, "PBEsol on the mesh": 14.6}, "axial_b_MHz": {"HSE06": 1.48, "DD-PBE0": 1.55, "r²SCAN": 1.59, "PBEsol": 1.78, "PBEsol on the mesh": 1.77}, "principal_values_in_HSE06_MHz": [12.8, 8.87, 7.96], "axis_of_b_in_HSE06": "-0.03 0.94 0.33", "quadrupole_coupling_eQVzz/h_MHz": {"HSE06": 7.72, "DD-PBE0": 7.87, "r²SCAN": 7.63, "PBEsol": 7.76, "PBEsol on the mesh": 7.7}, "η_in_HSE06": 0.46}, {"nucleus": "⁶⁹Ga", "count": 2, "place_Å": "-3.95 -0.44 -1.22", "from_the_nearest_atom_with_the_most_spin_Å": 3.16, "neighbours": "4 N at 1.94 to 1.97 Å", "spin_on_each_atom": {"HSE06": 0.009, "DD-PBE0": 0.009, "r²SCAN": 0.009, "PBEsol": 0.011, "PBEsol on the mesh": 0.012}, "spin_in_its_sphere_in_HSE06": {"s": 0.002, "p": 0.005, "d": 0.003}, "isotropic_a_MHz": {"HSE06": 10.1, "DD-PBE0": 10.3, "r²SCAN": 10.8, "PBEsol": 11.9, "PBEsol on the mesh": 12.6}, "axial_b_MHz": {"HSE06": 1.19, "DD-PBE0": 1.22, "r²SCAN": 1.2, "PBEsol": 1.39, "PBEsol on the mesh": 1.38}, "principal_values_in_HSE06_MHz": [12.4, 9.3, 8.46], "axis_of_b_in_HSE06": "0.88 0.40 -0.27", "quadrupole_coupling_eQVzz/h_MHz": {"HSE06": 7.57, "DD-PBE0": 7.88, "r²SCAN": 7.74, "PBEsol": 8.06, "PBEsol on the mesh": 8.03}, "η_in_HSE06": 0.69}, {"nucleus": "⁶⁹Ga", "count": 2, "place_Å": "-2.33 0.50 -3.84", "from_the_nearest_atom_with_the_most_spin_Å": 3.13, "neighbours": "4 N at 1.93 to 1.98 Å", "spin_on_each_atom": {"HSE06": 0.005, "DD-PBE0": 0.006, "r²SCAN": 0.006, "PBEsol": 0.008, "PBEsol on the mesh": 0.009}, "spin_in_its_sphere_in_HSE06": {"s": 0.002, "p": 0.002, "d": 0.001}, "isotropic_a_MHz": {"HSE06": 10.5, "DD-PBE0": 10.2, "r²SCAN": 10.7, "PBEsol": 10.5, "PBEsol on the mesh": 10.6}, "axial_b_MHz": {"HSE06": 0.72, "DD-PBE0": 0.78, "r²SCAN": 0.81, "PBEsol": 1.07, "PBEsol on the mesh": 1.09}, "principal_values_in_HSE06_MHz": [11.9, 10.0, 9.47], "axis_of_b_in_HSE06": "0.29 -0.21 0.93", "quadrupole_coupling_eQVzz/h_MHz": {"HSE06": 13.5, "DD-PBE0": 13.5, "r²SCAN": 13.0, "PBEsol": 13.0, "PBEsol on the mesh": 13.0}, "η_in_HSE06": 0.15}, {"nucleus": "⁶⁹Ga", "count": 1, "place_Å": "0.86 0.50 -3.81", "from_the_nearest_atom_with_the_most_spin_Å": 3.17, "neighbours": "4 N at 1.94 to 1.98 Å", "spin_on_each_atom": {"HSE06": 0.01, "DD-PBE0": 0.011, "r²SCAN": 0.011, "PBEsol": 0.013, "PBEsol on the mesh": 0.013}, "spin_in_its_sphere_in_HSE06": {"s": 0.002, "p": 0.005, "d": 0.003}, "isotropic_a_MHz": {"HSE06": 9.48, "DD-PBE0": 9.79, "r²SCAN": 10.5, "PBEsol": 12.4, "PBEsol on the mesh": 12.6}, "axial_b_MHz": {"HSE06": 1.18, "DD-PBE0": 1.2, "r²SCAN": 1.2, "PBEsol": 1.37, "PBEsol on the mesh": 1.37}, "principal_values_in_HSE06_MHz": [11.9, 8.68, 7.92], "axis_of_b_in_HSE06": "-0.08 -0.05 1.00", "quadrupole_coupling_eQVzz/h_MHz": {"HSE06": 9.85, "DD-PBE0": 10.0, "r²SCAN": 9.92, "PBEsol": 9.89, "PBEsol on the mesh": 9.97}, "η_in_HSE06": 0.19}, {"nucleus": "¹⁴N", "count": 1, "place_Å": "-1.07 -0.61 0.51", "from_the_nearest_atom_with_the_most_spin_Å": 1.82, "neighbours": "1 Fe at 1.82 Å, 2 Ga at 1.96 Å and 1 Ca at 2.28 Å", "spin_on_each_atom": {"HSE06": -0.123, "DD-PBE0": -0.024, "r²SCAN": 0.058, "PBEsol": 0.156, "PBEsol on the mesh": 0.151}, "spin_in_its_sphere_in_HSE06": {"p": -0.1}, "isotropic_a_MHz": {"HSE06": 2.55, "DD-PBE0": 3.11, "r²SCAN": 4.58, "PBEsol": 4.08, "PBEsol on the mesh": 4.24}, "core's_part_of_a_in_HSE06_MHz": 1.68, "axial_b_MHz": {"HSE06": -4.29, "DD-PBE0": -3.35, "r²SCAN": -2.61, "PBEsol": -1.76, "PBEsol on the mesh": -1.79}, "principal_values_in_HSE06_MHz": [8.46, -6.04, 5.23], "axis_of_b_in_HSE06": "0.55 0.32 0.77", "quadrupole_coupling_eQVzz/h_MHz": {"HSE06": 2.67, "DD-PBE0": 2.23, "r²SCAN": 1.74, "PBEsol": 1.27, "PBEsol on the mesh": 1.26}, "η_in_HSE06": 0.68}], "agreement_between_methods": {"about": "Each is against HSE06. The overlap is 1 − Σ|s − s′|/Σ(|s| + |s′|) over all atoms, and is 1 where their spins are the same. The counts and the mean are over the shells above that have a principal value of 5 MHz or more in HSE06, and the mean is of the changes' sizes, in the principal value whose axis lies nearest to that of HSE06's largest.", "DD-PBE0": {"overlap_of_the_atoms'_spins": 0.96, "shells_with_the_same_sign_of_a": "7 of 7", "same_strongest_shell": true, "mean_change_in_the_largest_principal_value_percent": 3}, "r²SCAN": {"overlap_of_the_atoms'_spins": 0.93, "shells_with_the_same_sign_of_a": "7 of 7", "same_strongest_shell": true, "mean_change_in_the_largest_principal_value_percent": 8}, "PBEsol": {"overlap_of_the_atoms'_spins": 0.86, "shells_with_the_same_sign_of_a": "7 of 7", "same_strongest_shell": true, "mean_change_in_the_largest_principal_value_percent": 16}}, "host_crystal": {"space_group": "P6_3mc", "primitive_cell_Å": ["3.1839 0.0000 0.0000", "-1.5920 2.7574 0.0000", "0.0000 0.0000 5.1846"], "supercell_matrix": [[3, -1, 1], [-2, -3, 2], [1, -2, -2]], "nearest_image_Å": 12.6}, "run_times": ["a rough start in PBEsol or PBEsol+U, an HSE06 relaxation, and the couplings in HSE06 and then in the three other methods, and in PBEsol on a mesh, in VASP (156 atoms): 8,097 s on 32 vCPUs (AMD EPYC).", "a rough start in PBEsol or PBEsol+U and an HSE06 relaxation of the other state, in VASP (156 atoms): 3,672 s on 32 vCPUs (AMD EPYC)."]}